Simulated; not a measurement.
{"formula": "Ca6MgZn5", "space_group": "Cmmm", "property": "relaxed structure and formation energy", "method": {"name": "r²SCAN", "program": "dft", "known_error": "On alloys and other crystals with few anions or none in our tests, it missed measured formation enthalpies by 0.05 eV per atom and volumes by 1.5% on average. Its competing phases and elements may have used any of our builds. Put on one zero, their energies agreed within 0.13 meV per atom in nine of ten, but about one magnetic run in fifty ended in another state."}, "notes": ["A learned potential took the relaxation's first steps, and DFT finished it. No distortion of lower symmetry was looked for, except any that an order of spins or orbitals brings, so the crystal may be unstable against one.", "The hull is built from a list of measured and predicted phases of these elements, in the same method. Most of those were relaxed by a learned potential and then loosely by DFT, which in a few left the potential's cell as it was.", "The states at the Fermi level are averaged over about 0.1 eV.", "A label such as Ca1 counts that element's sites, in the structure's order.", "The formation energy is relative to fcc Ca, hcp Mg and hcp Zn.", "Our list of phases has no other structure of this formula, so none was compared."], "structure": {"cell": {"a": 5.219, "b": 15.711, "c": 7.443}, "sites": [["Ca", "4k", 0, 0, 0.2649], ["Ca", "8n", 0, 0.3282, 0.2547], ["Mg", "2b", 0.5, 0, 0], ["Zn", "2c", 0.5, 0, 0.5], ["Zn", "4i", 0, 0.1548, 0], ["Zn", "4j", 0, 0.1667, 0.5]], "relaxed_in": "r²SCAN", "before_relaxation": {"source": "a calculated one from the Alexandria database", "space_group": "Cmmm", "cell": {"a": 5.286, "b": 15.826, "c": 7.404}, "sites": [["Ca", "4k", 0, 0, 0.2625], ["Ca", "8n", 0, 0.3284, 0.2542], ["Mg", "2b", 0.5, 0, 0], ["Zn", "2c", 0.5, 0, 0.5], ["Zn", "4i", 0, 0.1575, 0], ["Zn", "4j", 0, 0.1659, 0.5]]}}, "values": {"formation_energy_eV_per_atom": -0.193, "energy_above_hull_meV_per_atom": 33, "cohesive_energy_eV_per_atom": 1.99, "band_gap_eV": 0.0, "states_at_fermi_level_per_eV_per_atom": 0.62, "unenhanced_sommerfeld_coefficient_mJ_per_K2_per_mol_of_atoms": 1.47, "density_g_per_cm3": 3.22, "volume_Å3_per_atom": 25.43, "magnetic_order": "none", "dimensions_of_bonding": 3, "is_polar": false, "nearest_neighbours_Å": {"Ca–Zn": 3.13, "Ca–Mg": 3.27}, "neighbours": {"Ca1": "6 Zn (2 at 3.13, 2 at 3.14 and 2 at 3.15 Å), 2 Mg at 3.27 Å and 5 Ca (1 at 3.50 and 4 at 3.76 Å)", "Ca2": "7 Zn at 3.13 to 3.32 Å, 1 Mg at 3.30 Å and 6 Ca at 3.58 to 3.79 Å", "Mg": "8 Ca (4 at 3.27 and 4 at 3.30 Å)", "Zn1": "8 Ca (4 at 3.14 and 4 at 3.26 Å)", "Zn2": "8 Ca (2 at 3.13, 4 at 3.24 and 2 at 3.32 Å)", "Zn3": "8 Ca (2 at 3.13, 2 at 3.15 and 4 at 3.19 Å) [cube]"}, "shortest_distances_of_other_pairs_Å": {"Mg–Zn": 3.57, "Zn–Zn": 3.7}, "lowest_mixture_of_other_formulas": [{"formula": "CaZn", "space_group": "Pnma", "share_of_atoms": 0.708, "formation_energy_eV_per_atom": -0.252, "structure_is_by_analogy": true}, {"formula": "Ca5Zn3", "space_group": "I4/mcm", "share_of_atoms": 0.167, "formation_energy_eV_per_atom": -0.191, "structure_is_from": "the Materials Project"}, {"formula": "CaMg2", "space_group": "P6_3/mmc", "share_of_atoms": 0.125, "formation_energy_eV_per_atom": -0.131, "structure_is_from": "the Materials Project"}], "energy_above_that_mixture_meV_per_atom": 33}, "notes_on_the_results": {"notes": ["The relaxed crystal is itself among the listed phases, one from Alexandria.", "No lower state came from starting with parallel or opposed spins. The first, coarse run had moments, which died in the relaxation."]}, "run_times": {"relaxation_and_ground_state": ["The learned potential PET-MAD, first guess at the structure, which DFT may not use (12 atoms): 10 s on 4 vCPUs (Intel Xeon).", "r²SCAN single point, 10 runs (12 atoms): from 9 s (120 k-points, light settings) to 38 s (120 k-points, spin-polarised, light settings) on 4 vCPUs (AMD EPYC), summing to 3.7 min.", "r²SCAN single point (12 atoms, 320 k-points): 9 s on 16 vCPUs (AMD EPYC).", "r²SCAN relaxation, 2 runs (12 atoms, 144 k-points, spin-polarised, 5 steps): 23 to 26 s each on 16 vCPUs (AMD EPYC).", "r²SCAN single point with band energies (12 atoms, 144 k-points, bands at 134 k-points): 17 s on 16 vCPUs (AMD EPYC).", "Together these used 35 vCPU-minutes."]}}